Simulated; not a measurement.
{"formula": "Y3NS2", "space_group": "Immm", "property": "orbital make-up of the electronic states", "method": {"name": "r²SCAN, with Löwdin's projections of the states", "program": "our DFT code", "known_error": "In our tests on 61 crystals, our DFT code and VASP agreed within 0.05 eV on a centre and 1 point on a share nine times in ten, but another choice of orbitals often changes a share by 10 to 60% of itself, and typically moves a centre by 0.1 eV, or by 0.3 for an early metal's d and 0.7 for a metal's p."}, "notes": ["Our DFT code projects the states on free atoms' orbitals, made orthogonal by Löwdin's method, and our own script averages over energy, so counts and shares are approximate.", "A shell's centre is the mean energy of the middle 80% of its filled states, over all its element's atoms, and its marks are the means around their 10% and 90% points. Its count includes its share of the bonds, so a formally empty shell has one too.", "What a shell has below the lowest energy that is counted, as in the 2s bands of N, O and F, is left out, so its count can be short.", "Energies are from the Fermi level, and states are counted down to −12 eV. A shell may have gaps between its marks, so its centre is a mean and needn't be a level. Weight in a distant band can pull a mark far out, and the centre too.", "Densities of states are of both spins, and are converged to about 5%, except beside narrow peaks and in dips. Those at the Fermi level are averaged over about 0.1 eV, so beside a steep edge they take in its tail.", "The rest of the states lies in shells that aren't named, such as most elements' outer s, or in no orbital, as between the atoms. Most metals' empty p shells aren't projected on, so their neighbours' counts and shares take in part of that weight.", "The d shell of Y is wide enough to take in part of the neighbours' states, so its weight in the filled states and at the Fermi level can be too high."], "values": {"filled_shells": {"Y 4d": {"electrons_per_atom": 1.8, "centre_eV": -3.63, "lower_mark_eV": -6.3, "upper_mark_eV": -0.3}, "N 2p": {"electrons_per_atom": 4.2, "centre_eV": -3.85, "lower_mark_eV": -4.6, "upper_mark_eV": -3.5}, "S 3p": {"electrons_per_atom": 4.6, "centre_eV": -5.38, "lower_mark_eV": -6.5, "upper_mark_eV": -4.1}}, "states_at_the_fermi_level_per_eV_per_atom": 0.33, "mean_states_per_eV_per_atom_in_ranges_from_the_fermi_level": {"−1.5 to 0 eV": 0.21, "−0.3 to 0 eV": 0.32, "0 to 0.3 eV": 0.36, "0 to 1.5 eV": 0.43}, "shares_at_the_fermi_level_percent": {"Y 4d": 83, "S 3p": 7, "N 2p": 3, "the rest": 7}, "states_at_the_fermi_level_per_eV_per_atom_of_its_element": {"Y 4d": 0.55, "N 2p": 0.069, "S 3p": 0.07}}, "structure": {"cell": {"a": 3.658, "b": 5.365, "c": 11.578}, "sites": [["Y", "2a", 0, 0, 0], ["Y", "4i", 0, 0, 0.3604], ["N", "2d", 0.5, 0, 0.5], ["S", "4j", 0.5, 0, 0.1751]], "relaxed_in": "r²SCAN", "starting_structure": "a calculated one from the Alexandria database"}, "ground_state": {"method": "r²SCAN", "program": "our DFT code", "energy_above_hull_meV_per_atom": 67, "magnetic_order": "none"}, "notes_on_the_results": {"notes": ["Within 1.5 eV of the Fermi level the density of states, per eV and atom and averaged over about 0.1 eV, is highest (0.58) at the upper end of that range. Within 1.5 eV of the Fermi level it is lowest (0.083) at the lower end of that range."]}, "run_times": {"this_property": ["Our DFT code, r²SCAN single point with density of states (6 atoms, 10×10×10 k-mesh, 19×19×19 k-mesh for the density of states): 32 s on 16 vCPUs (Intel Xeon)."]}}